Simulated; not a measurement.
{"formula": "LiZnVO4", "space_group": "Imma", "property": "spin–orbit splittings at the band edges", "method": {"name": "r²SCAN with spin–orbit coupling", "program": "dft", "known_error": "In our tests on 11 semiconductors with no atom heavier than tellurium, r²SCAN's split-off energies were typically 5% under the measured ones (in Carrier and Wei, arXiv:cond-mat/0403409), while its gaps are usually too narrow, and its spin splittings have had only one test against measurement (Sakano et al., arXiv:1205.3005)."}, "notes": ["The bands, and so the gap, were made self-consistent with spin–orbit coupling, with no atom moved.", "The crystal has an inversion, which with time reversal keeps every level twofold, so no band's spins are split.", "Coordinates of k are in the reciprocal axes of the conventional cell.", "The remaining notes are on the crystal's structure and ground state.", "In a chromate or an alkali metal's vanadate, the gap in r²SCAN can be too wide, as four were by 15 to 23% in our tests."], "structure": {"cell": {"a": 5.79, "b": 5.929, "c": 8.193}, "sites": [["Li", "4c", 0.25, 0.25, 0.25], ["Zn", "4a", 0, 0, 0], ["V", "4e", 0, 0.25, 0.6228], ["O", "8h", 0, 0.0167, 0.743], ["O", "8i", 0.2489, 0.25, 0.5005]], "relaxed_in": "r²SCAN", "starting_structure": "a calculated one from the Alexandria database"}, "values": {"r²SCAN_gap_without_the_coupling_eV": 3.0, "r²SCAN_gap_with_the_coupling_eV": 3.0, "valence_top_at": "Γ", "conduction_bottom_at": "zone-boundary point k = (0, 0, 1)", "valence_spin_splitting_meV": 0, "valence_spin_splitting_coefficient_α_eV_Å": 0, "conduction_spin_splitting_meV": 0, "conduction_spin_splitting_coefficient_α_eV_Å": 0}, "ground_state": {"method": "r²SCAN", "program": "dft", "energy_above_hull_meV_per_atom": 20, "magnetic_order": "none"}, "notes_on_the_results": {"notes": ["Without the coupling, neither edge is a threefold level that lies clear of the other bands, so no split-off energy is given.", "The remaining notes are on the crystal's structure and ground state.", "The crystal lies 20 meV per atom above another structure of this formula, one from the Materials Project in space group R3."]}, "run_times": {"this_property": ["r²SCAN+SOC single point with band energies (14 atoms, 4×4×4 k-mesh, with a search for the band edges over many further k-points): 9 s on 16 vCPUs (Intel Xeon)."]}}